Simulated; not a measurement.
{"formula": "Cu3NbTe4", "space_group": "P-43m", "property": "surface energy and band edges", "of": {"face": "(1 0 0)", "terminations": ["Cu, with 2 Te at 1.42 Å beneath it as cut", "2 Te, with Cu2Nb at 1.53 Å beneath it as cut"]}, "method": {"name": "r²SCAN+rVV10 on a slab", "program": "dft"}, "notes": ["The cut breaks 5.7 Cu–Te (2.59 Å) bonds per nm², besides 2.9 Cu–Nb (2.95 Å) contacts, for the two new faces together.", "The slab's two sides differ, so its energy and stress are their means, and any pair of numbers is in the order of the terminations.", "The slab is bare and stoichiometric. A learned potential (PET-OMat) chose its cut.", "The values leave out spin–orbit coupling.", "The remaining notes are on the crystal's structure and ground state.", "r²SCAN+rVV10 puts Cu's and Ag's filled d levels too high, so such a compound's gap is typically 0.6 to 1.1 eV too narrow, and can close."], "caution": "Some of these results are doubtful; see the notes after them.", "values": {"mean_surface_energy_J_per_m2": null, "ionisation_energy_eV": null, "electron_affinity_eV": null}, "structure": {"cell": {"a": 5.906}, "sites": [["Cu", "3c", 0, 0.5, 0.5], ["Nb", "1b", 0.5, 0.5, 0.5], ["Te", "4e", 0.2408, 0.2408, 0.2408]], "relaxed_in": "r²SCAN+rVV10", "starting_structure": "a calculated one from the Materials Project", "slab": {"atoms": 32, "thickness_A": 23.6, "surface_cell": {"a": 5.91, "b": 5.91, "gamma": 90.0}}}, "ground_state": {"method": "r²SCAN+rVV10", "program": "dft", "energy_above_hull_meV_per_atom": 0, "magnetic_order": "none"}, "notes_on_the_results": {"notes": ["As cut, the slab has an electric field inside, from a polar cut or from charge that passes between its sides, and it wasn't relaxed. Another termination of this face needn't have one. Such a field tilts a slab's levels, and makes its energy depend on its thickness. So its figures are unreliable, and none is given as a value."], "on_the_method": {"known_error": "None applies, since it gives no value."}}, "run_times": {"this_property": ["The learned potential PET-OMat, first guess at the structure, which DFT may not use (8 atoms): 9 s on 4 vCPUs (Intel Xeon).", "The learned potential PET-OMat, screening and relaxations of candidate slabs, 3 runs (at most 128 atoms): from 50 s (1 face) to 2.1 min (8 faces) on 16 vCPUs, summing to 4.0 min.", "r²SCAN+rVV10 single point, 12 runs: from 9 s (8 atoms, 80 k-points) to 9.8 min (40 atoms, 49 k-points, cell with vacuum) on 4 vCPUs, summing to 23 min.", "r²SCAN+rVV10 relaxation in a fixed cell, 2 runs (4 k-points, cell with vacuum, 5 steps): 1.9 min (64 atoms) and 2.4 min (48 atoms) on 4 vCPUs.", "r²SCAN+rVV10 single point with band energies (64 atoms, 9 k-points, bands at 10 k-points, cell with vacuum): 5 s on one H100 GPU.", "r²SCAN+rVV10 single point with band energies (8 atoms, 32 k-points, bands at 1 k-point): 3 s on 4 vCPUs (AMD EPYC 9R45).", "HSE06 single point with band energies (8 atoms, 5×5×5 k-mesh, bands at 5 k-points): 33 s on 16 vCPUs (AMD EPYC).", "r²SCAN+rVV10 single point with band energies (8 atoms, 5×5×5 k-mesh, bands at 1 k-point): 9 s on 4 vCPUs (AMD EPYC).", "r²SCAN+rVV10 single point with band energies, 2 runs (40 atoms, cell with vacuum): 79 s (49 k-points, bands at 7 k-points) and 1.9 min (12 k-points, bands at 29 k-points) on 16 vCPUs (AMD EPYC).", "r²SCAN+rVV10 single point, 3 runs (cell with vacuum): from 31 s (24 atoms, 6 k-points) to 41 s (48 atoms, 4 k-points) on 4 vCPUs (AMD EPYC), summing to 1.9 min.", "r²SCAN+rVV10 single point, 4 runs (cell with vacuum): from 22 s (24 atoms, 12 k-points) to 55 s (40 atoms, 49 k-points) on 16 vCPUs (AMD EPYC), summing to 2.3 min.", "HSE06 single point, 3 runs (cell with vacuum): from 80 s (24 atoms, 6 k-points) to 2.0 min (48 atoms, 4 k-points) on 16 vCPUs (AMD EPYC), summing to 5.1 min.", "r²SCAN+rVV10 relaxation in a fixed cell, 5 runs (cell with vacuum): from 18 s (24 atoms, 4 k-points, 5 steps) to 48 s (40 atoms, 25 k-points, 4 steps) on 16 vCPUs (AMD EPYC), summing to 2.5 min.", "Together these used 6.7 vCPU-hours and 5 s of an H100.", "These runs were for 4 cuts of its faces together."]}}